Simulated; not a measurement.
{"formula": "Fe4O5", "space_group": "Cmc2_1", "property": "the elastic constants, and the bulk, shear and Young's moduli", "method": {"name": "small strains, starting from the crystal as relaxed in PBEsol", "program": "our DFT code", "run_in": "PBEsol", "as_run": ["Our DFT code strained the relaxed crystal, in PBEsol."], "in_general": "The cell is strained slightly along each independent direction, its atoms are relaxed, and the elastic constants are read from the stresses, in the ground state's own method and magnetic order. The moduli are Hill's means for a dense polycrystal at 0 K. They say how a perfect crystal gives at first, and nothing of when it yields or breaks. Our DFT code, VASP or ABINIT gives the forces and stresses, and our own scripts fit the constants to them. Outside our DFT code they also relax the atoms, and they correct VASP's stress for its cutoff.", "caveats": ["The ground state's runs didn't search the filling of the open d or f shell, so a state of lower energy, perhaps with a gap, may have been missed."]}, "notes": ["Our DFT code strained the relaxed crystal, in PBEsol."], "structure": {"cell": {"a": 2.769, "b": 9.824, "c": 12.49}, "sites": [["Fe", "4a", 0, 0.0038, 0], ["Fe", "4a", 0, 0.2362, 0.1303], ["Fe", "4a", 0, 0.2509, 0.8724], ["Fe", "4a", 0, 0.491, 0.251], ["O", "4a", 0, 0.1269, 0.3014], ["O", "4a", 0, 0.1546, 0.7162], ["O", "4a", 0, 0.347, 0.0029], ["O", "4a", 0, 0.4001, 0.4004], ["O", "4a", 0, 0.4185, 0.6137]], "relaxed_in": "PBEsol", "starting_structure": "a measured one from the Crystallography Open Database"}, "values": {"bulk_modulus_in_GPa": 190, "shear_modulus_in_GPa": 63, "Young's_modulus_in_GPa": 170}, "notes_on_the_results": {"notes": ["Elastic constants in GPa (atoms relaxed under strains of about 2%, x along a and y in the plane of a and b): C₁₁ = 306, C₁₂ = 147, C₁₃ = 121, C₂₂ = 322, C₂₃ = 155, C₃₃ = 253, C₄₄ = 61.8, C₅₅ = 40.9, C₆₆ = 69.3.", "A polycrystal, by Hill's mean: bulk modulus 190 GPa, shear modulus 63.1 GPa, Young's modulus 170 GPa, Poisson's ratio 0.35."]}, "run_times": {"this_calculation": ["Our DFT code, PBEsol relaxation in a fixed cell for the elastic constants, 4 runs (18 atoms, 2,205 k-points, spin-polarised): from 26 min (7 steps) to 38 min (10 steps) on 32 vCPUs (AMD EPYC), summing to 2.0 h.", "Our DFT code, PBEsol relaxation in a fixed cell for the elastic constants, 3 runs (18 atoms, 2,205 k-points, spin-polarised): from 9.9 min (3 steps) to 52 min (12 steps) on 16 vCPUs (AMD EPYC), summing to 93 min.", "Together these used 89 vCPU-hours."]}}